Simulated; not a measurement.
{"formula": "RbI4Br", "space_group": "P-1", "property": "orbital make-up of the electronic states", "method": {"name": "r²SCAN+rVV10, with Löwdin's projections of the states", "program": "our DFT code", "known_error": "In our tests on 61 crystals, our DFT code and VASP agreed within 0.05 eV on a centre and 1 point on a share nine times in ten, but another choice of orbitals often changes a share by 10 to 60% of itself, and typically moves a centre by 0.1 eV, or by 0.3 for an early metal's d and 0.7 for a metal's p."}, "notes": ["Our DFT code projects the states on free atoms' orbitals, made orthogonal by Löwdin's method, and our own script averages over energy, so counts and shares are approximate.", "A shell's centre is the mean energy of the middle 80% of its filled states, over all its element's atoms, and its marks are the means around their 10% and 90% points. Its count includes its share of the bonds, so a formally empty shell has one too.", "Energies are from the valence-band top, and states are counted down to −17 eV. A shell may have gaps between its marks, so its centre is a mean and needn't be a level. Weight in a distant band can pull a mark far out, and the centre too.", "The shares of the highest filled and the lowest empty state are means over any states that are degenerate with them. Those within 0.3 eV can differ, since a flatter band nearby can outweigh that state.", "The rest of the states lies in shells that aren't named, such as most elements' outer s, or in no orbital, as between the atoms. Most metals' empty p shells aren't projected on, so their neighbours' counts and shares take in part of that weight.", "These states are calculated without spin–orbit coupling, which would split Br 4p, I 5p and Rb 4p.", "The remaining notes are on the crystal's structure and ground state.", "The gap of a halide in r²SCAN+rVV10 is typically 25 to 35% too narrow, by our tests.", "With spin–orbit coupling a gap in r²SCAN+rVV10 is usually too narrow, so it needn't be nearer the real one than the gap without."], "caution": "The crystal's structure or ground state is in some doubt; see the notes after the results.", "values": {"filled_shells": {"Rb 4p": {"electrons_per_atom": 6.0, "centre_eV": -10.26, "lower_mark_eV": -10.3, "upper_mark_eV": -10.2}, "I 5p": {"electrons_per_atom": 5.1, "centre_eV": -1.63, "lower_mark_eV": -4.0, "upper_mark_eV": -0.3}, "Br 4p": {"electrons_per_atom": 5.3, "centre_eV": -1.96, "lower_mark_eV": -4.2, "upper_mark_eV": -0.6}}, "shares_within_0.3_eV_of_the_valence_band_top_percent": {"I 5p": 91, "Br 4p": 8, "the rest": 1}, "shares_within_0.3_eV_of_the_conduction_band_bottom_percent": {"I 5p": 83, "Br 4p": 10, "the rest": 7}, "shares_of_the_highest_filled_state_percent": {"I 5p": 90, "Br 4p": 9, "the rest": 1}, "shares_of_the_lowest_empty_state_percent": {"I 5p": 83, "Br 4p": 9, "the rest": 8}}, "structure": {"cell": {"a": 9.057, "b": 8.662, "c": 8.06, "alpha": 106.45, "beta": 112.71, "gamma": 94.95}, "sites": [["Rb", "2i", 0.287, 0.3166, 0.2128], ["I", "2i", -0.0357, 0.061, 0.7409], ["I", "2i", 0.3143, 0.8894, 0.1955], ["I", "2i", 0.2406, 0.6671, 0.5639], ["I", "2i", 0.315, 0.4102, 0.7099], ["Br", "2i", 0.3869, 0.1393, 0.8483]], "relaxed_in": "r²SCAN+rVV10", "starting_structure": "a calculated one from the Alexandria database"}, "ground_state": {"method": "r²SCAN+rVV10", "program": "our DFT code", "energy_above_hull_meV_per_atom": 67, "magnetic_order": "none"}, "notes_on_the_results": {"notes": ["The highest energy at which Rb 4p holds most of the states is −10.15 eV, and the next band begins 5.60 eV above that.", "The remaining notes are on the crystal's structure and ground state.", "The crystal's relaxation moved far from the starting structure.", "The crystal's strongest bonds, judged by their lengths, formed layers before its relaxation, and now form a three-dimensional network."]}, "run_times": {"this_property": ["Our DFT code, r²SCAN+rVV10 single point with density of states (12 atoms, 36 k-points, 392-point k-mesh for the density of states): 85 s on 16 vCPUs (Intel Xeon)."]}}